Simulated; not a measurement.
{"reaction": "[PtCl₃(H₂O)]⁻ + Cl⁻ ⇌ [PtCl₄]²⁻ + H₂O", "what": "Binding of Cl⁻, to give Pt(II) with 4 × chloride, at a net charge of −2", "ligand": {"name": "chloride", "as_a_neutral_molecule": "HCl", "SMILES_without_its_movable_protons,_and_with_its_donors_numbered": "[Cl-:1]"}, "about": "An equilibrium in water at 25 °C and infinite dilution, of the sort that decides what wet etches, cleans and polishes dissolve and keep in solution. A complex here has one central atom, and is given in its lowest form found, with whatever number of bound waters that has. Ions and ligands are crossed to fill series, so many of these species would really precipitate, polymerise or react further, or form too slowly to be seen, and none of that is considered.", "series": ["Binding of Cl⁻, to give M(II) with 4 × chloride, at a net charge of −2", "Binding of L, with a charge of −1, to give Pt(II) with 4 × L, at a net charge of −2", "Binding of Cl⁻, to give Pt(II) with n × chloride, at a net charge of +2 − n"], "method": {"solvent": "There are two models of the water, both inside a continuum. The fuller one gives each solute 12 explicit outer waters, beyond any that are bound to its centre. The other has no outer waters. The continuum has no hydrogen bonds, and hydrates small or highly charged ions too weakly, so without outer waters a reaction that neutralises charge is often too favourable by many powers of ten.", "structures": "The learned potential OrbMol-v2, with a cheap continuum and corrections from DFT, searched the number of bound waters, the donors, the protons' places, the shape and the conformation. The lowest forms were then relaxed in B3LYP-D4 by PySCF, in C-PCM water with SMD's radii, with def2-SVP on H to F, def2-TZVP on heavier atoms (less the main groups' f functions), and diffuse functions on N, chalcogens and halogens. They were ranked by their free energy in ωB97M-V, the main method, less 8 kJ/mol for each bound water, which is our estimate of its gain from outer waters. The lowest was given outer waters, as were any close second and any likely form with one or two more bound waters, which may last only among outer ones. The lowest of those was then taken, by that method and the potential's vibrations, or by DFT's own where those were in doubt. It's used in every method. The model with no outer waters uses the form from which that cluster was begun, which needn't be its own lowest. Except under its clusters, a species is described below as it is with no outer waters.", "outer_waters": "The learned potential searched about 250 arrangements of the outer waters on that form, and B3LYP-D4 relaxed the whole of the likeliest cluster in which the solute keeps its protons and ligands. Its vibrations are from one-sided differences of DFT's forces, less the potential's estimate of their anharmonic error. A solute X has the chemical potential of X(H₂O)₁₂, less that of (H₂O)₁₂ at a twelfth of the liquid's concentration. One minimum so stands for the liquid's many arrangements. Bound waters may come off as it relaxes, which leaves more than 12 outer ones, and those further ones are subtracted at water's own chemical potential. The solute's conformation isn't searched again among the waters, so it may keep an inner hydrogen bond that they would really open. A free ligand, or an ion with only water's ligands, usually has the mean of two or three independent searches. Any CCSD(T) value with outer waters is ωB97M-V's, plus what CCSD(T) changes in the reaction without them, in which each proton is for this counted as H₃O⁺ less H₂O. There is none if a species has another form among the waters.", "free_energies": "All methods share the terms for nuclear motion: a rigid rotor with B3LYP-D4's unscaled harmonic vibrations, from differences of its forces, with Grimme's free-rotor entropy for modes under about 100 cm⁻¹. Small imaginary wavenumbers, which waters' nearly free turns often give, count as real. The terms include the spin's multiplicity and the symmetry number, which for a complex and its clusters is that of its donors on the nearest ideal polyhedron, halved if it's chiral and its ligand isn't. A linear complex has the whole molecule's, if that is larger. Other forms, conformers and orbital degeneracy aren't counted. Solutes are at 1 mol/L, and water is the pure liquid.", "stand_ins": "So it searched again, with a closed-shell element standing in for the centre, for the forms and outer waters of [PtCl₃(H₂O)]⁻, and for the forms and outer waters of [PtCl₄]²⁻. DFT relaxed both results with the real element, and the second was taken if it was clearly lower or a new form.", "energies": "Final energies are single points by PySCF, in the def2-TZVPD basis with density fitting, in SMD's continuum of water at 25 °C, with SMD18's radii for Br and I and at least 2 Å for each metal. Elements past Kr have def2's scalar-relativistic core potentials, and there is no other relativity, no spin–orbit coupling and no counterpoise correction. The second continuum is C-PCM, with 1.2 times the van der Waals radii (1.32 Å for H, and at least 2.4 Å for metals) and no surface tensions. The values in a vacuum are on the same structures. There most ions with two or more negative charges don't bind their last electrons, which only the basis holds in. CCSD(T) is a composite estimate of its basis limit in a vacuum, with ωB97M-V's solvation energy added: Hartree–Fock in quadruple zeta, MP2's correlation extrapolated from triple and quadruple zeta (both by PySCF), and Psi4's DLPNO-CCSD(T) less its local MP2 in triple zeta, with its normal cut-offs, but for a tight one on pairs and looser ones on triples. The bases are jun-cc-pV(n+d)Z for H, B to F and Al to Cl, cc-pwCVnZ for the d block, and aug-cc-pwCVnZ less its highest diffuse shell for the heavier p block, with core potentials from Cu on. The d block's outer cores and the heavier p block's d shells are correlated, and other cores are frozen. On 14 small reactions of ours, the local approximation was 0.014 eV (0.6% of their mean size) from canonical CCSD(T) on average, and at most 0.04 eV (3%), and bound every complex a little too weakly.", "water": "With outer waters, a water molecule's chemical potential is the step from (H₂O)₁₂ to (H₂O)₁₃, by the means of about 16 searches of each. Without them, it's that of one molecule in the continuum, at 55.34 mol/L.", "properties": "Charges, spins and Wiberg's bond orders are of ωB97M-V's orbitals in SMD, in intrinsic atomic orbitals that are built on the free atoms' Hartree–Fock orbitals. The frontier levels are that calculation's too, where the lowest empty one is often a diffuse state, and the dipole is about the centre of mass.", "tests": "Of 464 species that were searched again with twice the starts, 13 came out over 14 kJ/mol lower with outer waters, which is 2.5 powers of ten in a constant, and 13 as much higher. The largest fall was 25 kJ/mol. Of 925 searches of outer waters on ions that had several, 1 ended over 25 kJ/mol above their middle one, or the lower of two. Such a stray is left out, but wouldn't be noticed in a complex with a ligand, which nearly always has only one. In 189 reactions with no outer waters, ωB97M-V/def2-QZVPPD was 2.9 kJ/mol from the main method on average (4.2% of their free energies' mean size). In 189 reactions with no outer waters, ωB97M-V by Psi4 was 0.9 kJ/mol from the main method on average (1.3% of their free energies' mean size).", "runs": "The runs below include those on rival forms, whose warnings needn't apply to the forms that are used."}, "results": [{"model": "with 12 outer waters", "equation": "[PtCl₃(H₂O)]⁻ + Cl⁻ ⇌ [PtCl₄]²⁻ + H₂O", "known_error": "Against 553 binding constants that were measured, or follow from measured constants, ωB97M-V's values with 12 outer waters were 2.5 powers of ten off on average (50% of their mean size), with a mean error of +1.8. The other methods' average misses were: PBE0-D3(BJ) 3.3, r²SCAN-D4 2.9, CCSD(T) 2.5 (on 131). Between like-charged cases that differ only in the ion or the ligand, the 2741 changes were off by 67% of their measured mean size, and 92% of the 1754 of a power of ten or more had the right sign. Within one oxidation state, the 2708 changes were off by 67% of their measured mean size, and 92% of the 1736 of a power of ten or more had the right sign. The check of ωB97M-V, whose marks were 2 powers of ten, 50% and 85%, was missed. For the 270 with a ligand that we class, like this one, as binding by one donor, the mean error was +0.3, with a standard deviation of 1.9. For the 12 with this case's charges, the mean error was −0.8, with a standard deviation of 2.0. For the 39 with this ligand, the mean error was −1.0, with a standard deviation of 2.0. Too few have this ion to give an error for those.", "scatter": "Independent searches of one solute's outer waters scatter by about 6 kJ/mol, which here is a standard deviation of about 1.5 in the value.", "log₁₀ K of binding": {"ωB97M-V": -0.5, "PBE0-D3(BJ)": -0.1, "r²SCAN-D4": -1.5, "CCSD(T)": 0.2}, "agreement": "The 4 methods differ in sign, and span 1.7. They share the structures and the model of the water, whose errors aren't in that spread."}, {"model": "with no outer waters", "equation": "[PtCl₃(H₂O)]⁻ + Cl⁻ ⇌ [PtCl₄]²⁻ + H₂O", "known_error": "Against 553 binding constants that were measured, or follow from measured constants, ωB97M-V's values with no outer waters were 9.3 powers of ten off on average (185% of their mean size), with a mean error of +9.3. The other methods' average misses were: PBE0-D3(BJ) 10.0, r²SCAN-D4 10.1, LC-ωPBE-D3(BJ) 10.4, CCSD(T) 9.1 (on 188). Between like-charged cases that differ only in the ion or the ligand, the 2741 changes were off by 121% of their measured mean size, and 93% of the 1754 of a power of ten or more had the right sign. Within one oxidation state, the 2708 changes were off by 120% of their measured mean size, and 93% of the 1736 of a power of ten or more had the right sign. The check of ωB97M-V, whose marks were 2 powers of ten, 50% and 85%, was missed. For the 270 with a ligand that we class, like this one, as binding by one donor, the mean error was +6.9, with a standard deviation of 5.1. For the 12 with this case's charges, the mean error was +3.5, with a standard deviation of 5.4. For the 39 with this ligand, the mean error was +8.3, with a standard deviation of 4.2. Too few have this ion to give an error for those.", "log₁₀ K of binding": {"ωB97M-V": 6.5, "PBE0-D3(BJ)": 7.1, "r²SCAN-D4": 7.0, "LC-ωPBE-D3(BJ)": 6.6, "CCSD(T)": 7.2}, "agreement": "The 5 methods agree in sign, and span 0.7, or 11% of ωB97M-V's value. They share the structures and the model of the water, whose errors aren't in that spread.", "in_another_continuum": {"ωB97M-V in C-PCM": 5.4}}], "free_energy's_parts_kJ_per_mol": {"ωB97M-V energy in a vacuum": 196.8, "ωB97M-V SMD solvation": -231.3, "B3LYP-D4 nuclear motion, with spin and symmetry": -2.4, "total with no outer waters": -36.9, "ωB97M-V change to the model with outer waters": 39.8, "total with 12 outer waters": 2.9}, "species": [{"species": "[PtCl₃(H₂O)]⁻", "spin": "singlet", "spins_tried": ["singlet"], "coordination_number": 4, "shape": "square planar", "opposite_each_other": ["Cl and Cl", "Cl and H₂O"], "bonds_to_the_centre": [{"donor": "Cl", "B3LYP-D4_lengths_Å": [2.302, 2.347, 2.347], "ωB97M-V_bond_orders": [0.58, 0.46, 0.46]}, {"donor": "H₂O", "B3LYP-D4_lengths_Å": [2.117], "ωB97M-V_bond_orders": [0.27]}], "ωB97M-V_charges_e": {"Pt": 0.62, "Cl, on average": -0.6, "H₂O": 0.18}, "most_positive_proton": {"on": "O", "ωB97M-V_charge_e": 0.44, "B3LYP-D4_bond_length_Å": 0.975}, "ωB97M-V_levels_eV": {"highest filled": -8.67, "lowest empty": 0.276}, "ωB97M-V_dipole_D": 9.06, "ωB97M-V_SMD_solvation_energy_kJ_per_mol": -247.2, "CCSD_T1_diagnostic": 0.0166, "B3LYP-D4_zero_point_energy_kJ_per_mol": 75.1, "symmetry_number": 2, "searched": {"relaxations by the learned potential": 704, "constitutions ranked by DFT": 15, "forms that DFT began to relax": 8}, "its_clusters_with_outer_waters": [{"hydrogen_bonds_given_to_the_outer_waters": 2, "hydrogen_bonds_taken_from_them": 7, "ωB97M-V_charge_on_them_e": -0.11, "B3LYP-D4_bonds_to_the_centre_Å": {"Cl": [2.316, 2.348, 2.358], "H₂O": [2.085]}, "ωB97M-V_chemical_potential_less_that_with_no_outer_waters_kJ_per_mol": -21.2}]}, {"species": "Cl⁻", "spin": "singlet", "ωB97M-V_most_negative_donor's_charge_e": -1.0, "ωB97M-V_levels_eV": {"highest filled": -8.9, "lowest empty": 2.17}, "ωB97M-V_dipole_D": 0.0, "ωB97M-V_SMD_solvation_energy_kJ_per_mol": -269.7, "CCSD_T1_diagnostic": 0.0066, "B3LYP-D4_zero_point_energy_kJ_per_mol": 0.0, "symmetry_number": 1, "its_clusters_with_outer_waters": [{"hydrogen_bonds_given_to_the_outer_waters": 0, "hydrogen_bonds_taken_from_them": 4, "ωB97M-V_charge_on_them_e": -0.25, "ωB97M-V_chemical_potential_less_that_with_no_outer_waters_kJ_per_mol": -32.2}, {"hydrogen_bonds_given_to_the_outer_waters": 0, "hydrogen_bonds_taken_from_them": 4, "ωB97M-V_charge_on_them_e": -0.27, "ωB97M-V_chemical_potential_less_that_with_no_outer_waters_kJ_per_mol": -30.5}, {"hydrogen_bonds_given_to_the_outer_waters": 0, "hydrogen_bonds_taken_from_them": 4, "ωB97M-V_charge_on_them_e": -0.26, "ωB97M-V_chemical_potential_less_that_with_no_outer_waters_kJ_per_mol": -31.9}]}, {"species": "[PtCl₄]²⁻", "spin": "singlet", "spins_tried": ["singlet"], "coordination_number": 4, "shape": "square planar", "bonds_to_the_centre": [{"donor": "Cl", "B3LYP-D4_lengths_Å": [2.361, 2.361, 2.361, 2.361], "ωB97M-V_bond_orders": [0.45, 0.45, 0.45, 0.45]}], "ωB97M-V_charges_e": {"Pt": 0.53, "Cl, on average": -0.63}, "ωB97M-V_levels_eV": {"highest filled": -8.324, "lowest empty": 0.495}, "ωB97M-V_dipole_D": 0.0, "ωB97M-V_SMD_solvation_energy_kJ_per_mol": -717.4, "CCSD_T1_diagnostic": 0.0165, "B3LYP-D4_zero_point_energy_kJ_per_mol": 10.9, "B3LYP-D4_symmetric_stretch_of_the_bonds_to_the_centre_cm⁻¹": 303, "symmetry_number": 8, "searched": {"relaxations by the learned potential": 704, "constitutions ranked by DFT": 7, "forms that DFT began to relax": 3}, "B3LYP-D4_harmonic_wavenumbers_cm⁻¹": "82 130 150 151 152 283 286 286 303", "B3LYP-D4_atoms_Å": "Pt 0.000 0.000 0.000; Cl 0.086 0.316 2.338; Cl -0.087 -0.319 -2.338; Cl 0.737 -2.227 0.271; Cl -0.737 2.226 -0.271", "its_clusters_with_outer_waters": [{"hydrogen_bonds_given_to_the_outer_waters": 0, "hydrogen_bonds_taken_from_them": 9, "ωB97M-V_charge_on_them_e": -0.39, "B3LYP-D4_bonds_to_the_centre_Å": {"Cl": [2.353, 2.355, 2.357, 2.359]}, "ωB97M-V_chemical_potential_less_that_with_no_outer_waters_kJ_per_mol": -22.0}], "the_first_cluster's_B3LYP-D4_atoms_Å": "Pt 0.000 0.000 0.000; Cl 1.606 0.675 1.585; Cl -1.612 -0.672 -1.583; Cl -1.144 -1.203 1.676; Cl 1.110 1.241 -1.663; O -2.622 1.699 2.260; H -1.830 2.288 2.205; H -2.245 0.800 2.231; O 3.685 -1.314 0.066; H 3.294 -1.433 -0.839; H 3.124 -0.633 0.489; O -0.383 3.298 1.866; H 0.300 2.601 1.846; H -0.576 3.469 0.912; O 0.001 -4.015 0.466; H -0.392 -3.159 0.724; H -0.132 -4.577 1.266; O -1.059 3.572 -0.821; H -1.883 3.031 -0.753; H -0.403 2.954 -1.194; O 1.137 -2.733 3.536; H 1.783 -2.948 2.818; H 0.520 -2.110 3.110; O 2.647 -3.529 1.369; H 3.048 -2.761 0.898; H 1.799 -3.699 0.903; O 6.284 -0.403 -0.161; H 5.361 -0.743 -0.074; H 6.845 -1.150 0.094; O -3.278 1.935 -0.434; H -2.913 1.114 -0.813; H -3.130 1.835 0.538; O 2.551 -1.587 -2.400; H 1.800 -2.225 -2.325; H 2.116 -0.713 -2.394; O -0.259 -5.094 3.012; H 0.307 -5.845 3.246; H 0.233 -4.297 3.326; O 0.338 -3.239 -2.210; H -0.321 -2.521 -2.146; H 0.285 -3.671 -1.331"}], "run_times": ["a search by a learned potential (OrbMol-v2, with a cheap continuum), with single points by B3LYP-D4 in C-PCM water in PySCF, 3 runs (3 to 10 atoms): 18 to 64 s each on 8 vCPUs (AMD EPYC).", "relaxation of the likeliest forms by B3LYP-D4 in C-PCM water, in PySCF, 5 runs (3 to 7 atoms): 17 to 141 s each on 4 vCPUs (AMD EPYC, Intel Xeon).", "a search by a learned potential (OrbMol-v2, with a cheap continuum), with single points and forces by B3LYP-D4 in C-PCM water in PySCF, 2 runs (8 to 10 atoms): 75 to 108 s each on 8 vCPUs (AMD EPYC).", "a search by a learned potential (OrbMol-v2, with a cheap continuum and a closed-shell stand-in for the centre), with single points by B3LYP-D4 in C-PCM water in PySCF, 2 runs (5 to 10 atoms): 66 to 81 s each on 8 vCPUs (AMD EPYC).", "a search by a learned potential (OrbMol-v2, with a cheap continuum and a closed-shell stand-in for the centre), with single points and forces by B3LYP-D4 in C-PCM water in PySCF, 2 runs (5 to 10 atoms): 55 to 116 s each on 8 vCPUs (AMD EPYC).", "relaxation of the likeliest forms by B3LYP-D4 in C-PCM water, in PySCF (10 atoms): 93 s on 8 vCPUs (Intel Xeon).", "vibrations by B3LYP-D4 in C-PCM water, in PySCF, 3 runs (3 to 7 atoms): 5 to 112 s each on 4 vCPUs (AMD EPYC, Intel Xeon).", "def2-TZVPD single points in PySCF, in four functionals in SMD water, and in ωB97M-V also in C-PCM and a vacuum, 7 runs (1 to 7 atoms): 9 to 170 s each on 4 vCPUs (AMD EPYC, Intel Xeon).", "a search of outer waters by a learned potential (OrbMol-v2, with a cheap continuum), 5 runs (37 to 43 atoms): 380 to 647 s each on 32 vCPUs (AMD EPYC, Intel Xeon).", "relaxation with outer waters by B3LYP-D4 in C-PCM water, in PySCF, 7 runs (37 to 43 atoms): 310 to 1,411 s each on 16 vCPUs (AMD EPYC, Intel Xeon).", "a search of outer waters by a learned potential (OrbMol-v2, with a cheap continuum), with a closed-shell stand-in for the centre, 2 runs (41 to 43 atoms): 397 to 798 s each on 32 vCPUs (AMD EPYC, Intel Xeon).", "vibrations with outer waters by B3LYP-D4 in C-PCM water, in PySCF, 6 runs (37 to 43 atoms): 642 to 2,052 s each on 32 vCPUs (AMD EPYC).", "def2-TZVPD single points in PySCF, in three functionals in SMD water, 2 runs (41 to 43 atoms): 854 to 957 s each on 16 vCPUs (AMD EPYC).", "single point by B3LYP-D4 in C-PCM water, in PySCF (1 atoms): 11 s on 4 vCPUs (AMD EPYC).", "def2-TZVPD single points in PySCF, in three functionals in SMD water, 3 runs (37 atoms): 535 to 639 s each on 8 vCPUs (AMD EPYC, Intel Xeon)."]}